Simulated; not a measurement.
{"series": "Scattering at the faces of Ni2Al3 (D513), flat and bare", "what_changes": "the face", "about": "These values are gathered from the members' own records, and the series may have further members that aren't given here. A pair of members is compared in the methods that have both. The methods disagree on it if two put it in opposite orders, each by more than any stated margin, and it's otherwise too close to tell if one is within that margin. Signs are counted likewise. A percentage is null where the mean size is within the margin. Agreement between methods doesn't show that they're right.", "quantities": [{"quantity": "drift_lost", "methods_and_checks": ["Plane-wave PAW DFT in the DFT code gave the probabilities with which the face reflects each Bloch state at the Fermi level of a half-infinite crystal into each other one. Boltzmann's equation then gave what that costs a current along the face, with the crystal's own band velocities and one mean free path for all states. Nothing is fitted. Each face is flat, and was relaxed in r²SCAN in its smallest repeat. All methods share those structures. Faces and their endings were chosen by their geometry, and not by their energies. drift_lost is 0 for a face that keeps every electron's velocity along it, and 1 for a diffuse one, and it passes 1 where electrons are turned back. One minus it is the specularity that gives a thick film the same resistivity under Fuchs' boundary condition on this crystal's own Fermi surface. That isn't the one that the free-electron formula would fit, nor the share that keeps its wavevector. The added resistivity times the thickness is for one such face on a film that is much thicker than the mean free path, and doesn't depend on that path. Both are means over the current's directions in the face, unless one is named. A point defect's cross-section is the rise in drift_lost over the flat bare face's, times the area for each defect. The atoms are frozen. Left out are roughness on scales beyond the cell, any conduction by surface states or by a covering layer itself, collisions while an electron lingers at the face, and a thin film's own quantised bands. This method missed its lab check. The main method differed from 14 measured rises in resistivity of thin single-crystal films, of 6 elemental metals, by a factor of 1.8 on average (all too low), with a guessed roughness or cover and the other face diffuse. In the one magnet it was over fourfold too low. It differed from 12 measured effects of covering or roughening a face by a factor of 2.0 on average, and on differences between one metal's covers did hardly better than predicting none. Nearly all of those measurements are from one laboratory. No compound has a firm check. Earlier calculations of scattering at faces missed too. For adsorbates in eight small cells, a cutoff of 570 eV, a thicker slab and a denser self-consistent mesh each moved drift_lost by at most 1.5%, four times the summed k-points by at most 3% (but one bare face's by 7%), and a deeper and finer relaxation by at most 6%. Cells 1.5 times as wide moved it by at most 3% for four rough faces and by +13% for an oxidised one, and raised four lone adsorbates' cross-sections by 0 to 23%. A smearing of 0.2 eV can itself change a face's reflections. Quantum wave packets, in tight-binding models fitted to DFT, were run on wide unrelaxed films 4 to 10 nm thick, with a lifetime of 15 fs. Their rise over the bulk's resistivity was the following multiple of this model's for the same finite film: 1.07 to 1.4 for rough Cu(111) and Cu(100), 1.4 to 1.6 for rough Rh(111), 1.6 to 2.4 for rough Mo(100), 0.8 to 0.9 for flat Cu(111), 1.2 to 1.3 for flat Rh(111), and 1.6 to 1.9 for flat Mo(100). On flat Cu(100) they gave a rise of 2 to 4%, where this model gives under 0.5%."], "members": [{"member": "Ni2Al3(0001), ending in Al that lies 1.00 Å above the next layer, of Ni", "r²SCAN": 0.076, "PBEsol": 0.075, "LAK": 0.081}, {"member": "Ni2Al3(0001), ending in Al that lies 1.44 Å above the next layer, of Al", "r²SCAN": 0.081, "PBEsol": 0.079, "LAK": 0.086}, {"member": "Ni2Al3(10-10), ending in Al", "r²SCAN": 0.277, "PBEsol": 0.304, "LAK": 0.249}, {"member": "Ni2Al3(10-10), ending in Al and Ni that lies 1.16 Å above the next layer, of Al and Ni", "r²SCAN": 0.141, "PBEsol": 0.147, "LAK": 0.143}, {"member": "Ni2Al3(11-20)", "r²SCAN": 0.084, "PBEsol": 0.107, "LAK": 0.07}], "agreement": {"margin": 0.02, "all methods": {"on_each_member's_sign": {"agree": 5, "disagree": 0}, "on_each_pair's_order": {"agree": 7, "disagree": 0, "too_close_to_tell": 3}}, "PBEsol against r²SCAN": {"on_each_member's_sign": {"agree": 5, "disagree": 0}, "on_each_pair's_order": {"agree": 7, "disagree": 0, "too_close_to_tell": 3}, "mean_difference": 0.0106, "mean_absolute_difference_as_percent_of_the_mean_size": 9.0, "mean_absolute_difference_in_changes_between_members_as_percent_of_their_mean_size": 17.7}, "LAK against r²SCAN": {"on_each_member's_sign": {"agree": 5, "disagree": 0}, "on_each_pair's_order": {"agree": 7, "disagree": 0, "too_close_to_tell": 3}, "mean_difference": -0.006, "mean_absolute_difference_as_percent_of_the_mean_size": 8.2, "mean_absolute_difference_in_changes_between_members_as_percent_of_their_mean_size": 18.4}}}, {"quantity": "one face's added resistivity times the film's thickness, in µΩ cm nm", "methods_and_checks": ["Plane-wave PAW DFT in the DFT code gave the probabilities with which the face reflects each Bloch state at the Fermi level of a half-infinite crystal into each other one. Boltzmann's equation then gave what that costs a current along the face, with the crystal's own band velocities and one mean free path for all states. Nothing is fitted. Each face is flat, and was relaxed in r²SCAN in its smallest repeat. All methods share those structures. Faces and their endings were chosen by their geometry, and not by their energies. drift_lost is 0 for a face that keeps every electron's velocity along it, and 1 for a diffuse one, and it passes 1 where electrons are turned back. One minus it is the specularity that gives a thick film the same resistivity under Fuchs' boundary condition on this crystal's own Fermi surface. That isn't the one that the free-electron formula would fit, nor the share that keeps its wavevector. The added resistivity times the thickness is for one such face on a film that is much thicker than the mean free path, and doesn't depend on that path. Both are means over the current's directions in the face, unless one is named. A point defect's cross-section is the rise in drift_lost over the flat bare face's, times the area for each defect. The atoms are frozen. Left out are roughness on scales beyond the cell, any conduction by surface states or by a covering layer itself, collisions while an electron lingers at the face, and a thin film's own quantised bands. This method missed its lab check. The main method differed from 14 measured rises in resistivity of thin single-crystal films, of 6 elemental metals, by a factor of 1.8 on average (all too low), with a guessed roughness or cover and the other face diffuse. In the one magnet it was over fourfold too low. It differed from 12 measured effects of covering or roughening a face by a factor of 2.0 on average, and on differences between one metal's covers did hardly better than predicting none. Nearly all of those measurements are from one laboratory. No compound has a firm check. Earlier calculations of scattering at faces missed too. For adsorbates in eight small cells, a cutoff of 570 eV, a thicker slab and a denser self-consistent mesh each moved drift_lost by at most 1.5%, four times the summed k-points by at most 3% (but one bare face's by 7%), and a deeper and finer relaxation by at most 6%. Cells 1.5 times as wide moved it by at most 3% for four rough faces and by +13% for an oxidised one, and raised four lone adsorbates' cross-sections by 0 to 23%. A smearing of 0.2 eV can itself change a face's reflections. Quantum wave packets, in tight-binding models fitted to DFT, were run on wide unrelaxed films 4 to 10 nm thick, with a lifetime of 15 fs. Their rise over the bulk's resistivity was the following multiple of this model's for the same finite film: 1.07 to 1.4 for rough Cu(111) and Cu(100), 1.4 to 1.6 for rough Rh(111), 1.6 to 2.4 for rough Mo(100), 0.8 to 0.9 for flat Cu(111), 1.2 to 1.3 for flat Rh(111), and 1.6 to 1.9 for flat Mo(100). On flat Cu(100) they gave a rise of 2 to 4%, where this model gives under 0.5%."], "members": [{"member": "Ni2Al3(0001), ending in Al that lies 1.00 Å above the next layer, of Ni", "r²SCAN": 1.39, "PBEsol": 1.36, "LAK": 1.52}, {"member": "Ni2Al3(0001), ending in Al that lies 1.44 Å above the next layer, of Al", "r²SCAN": 1.49, "PBEsol": 1.42, "LAK": 1.61}, {"member": "Ni2Al3(10-10), ending in Al", "r²SCAN": 8.59, "PBEsol": 8.66, "LAK": 8.02}, {"member": "Ni2Al3(10-10), ending in Al and Ni that lies 1.16 Å above the next layer, of Al and Ni", "r²SCAN": 4.39, "PBEsol": 4.18, "LAK": 4.61}, {"member": "Ni2Al3(11-20)", "r²SCAN": 2.55, "PBEsol": 2.98, "LAK": 2.22}], "agreement": {"margin": 0.3, "all methods": {"on_each_member's_sign": {"agree": 5, "disagree": 0}, "on_each_pair's_order": {"agree": 9, "disagree": 0, "too_close_to_tell": 1}}, "PBEsol against r²SCAN": {"on_each_member's_sign": {"agree": 5, "disagree": 0}, "on_each_pair's_order": {"agree": 9, "disagree": 0, "too_close_to_tell": 1}, "mean_difference": 0.038, "mean_absolute_difference_as_percent_of_the_mean_size": 4.4, "mean_absolute_difference_in_changes_between_members_as_percent_of_their_mean_size": 8.2}, "LAK against r²SCAN": {"on_each_member's_sign": {"agree": 5, "disagree": 0}, "on_each_pair's_order": {"agree": 9, "disagree": 0, "too_close_to_tell": 1}, "mean_difference": -0.086, "mean_absolute_difference_as_percent_of_the_mean_size": 7.4, "mean_absolute_difference_in_changes_between_members_as_percent_of_their_mean_size": 11.8}}}]}